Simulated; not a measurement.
{"formula": "C8H6Cl2O4", "space_group": "Pnma", "property": "point defect", "of": {"defect": "F on O's site", "site": ["O", "4c", 0.3648, 0.25, 0.567]}, "method": {"name": "HSE06 supercell at one k-point, with the atoms held where r²SCAN+rVV10 left them after a search in PBEsol, and corrected for its size", "program": "VASP 6.6.1, with our DFT code for the band gap and the permittivities, and pydefect 0.10.1 for the correction"}, "notes": ["VASP then ran HSE06 on one of the defect's structures and on the perfect cell, with the atoms held. Those are the states that were stable in r²SCAN or might become so, and the hybrid hasn't tested any other charge. The valence-band top is the perfect cell's highest level, moved by r²SCAN's step from its k-point to the true top, and the gap of 1.9 eV is HSE06's by our DFT code."], "caution": "Some of these results are doubtful; see the notes after them.", "values": {"host_band_gap_eV": 1.91, "stable_charges": [0], "further_charges_may_be_stable": true, "transition_levels": []}, "structure": {"cell": {"a": 9.891, "b": 15.994, "c": 5.403}, "sites": [["C", "4c", 0.1103, 0.25, 0.1661], ["C", "4c", 0.2841, 0.25, 0.7395], ["C", "8d", 0.0112, 0.59, 0.7069], ["C", "8d", 0.1429, 0.1701, 0.036], ["C", "8d", 0.2312, 0.1719, 0.8436], ["H", "8d", 0.0261, 0.0997, 0.48], ["H", "8d", 0.0478, 0.5265, 0.7313], ["H", "8d", 0.0904, 0.6346, 0.7514], ["O", "4c", 0.0667, 0.25, 0.3763], ["O", "4c", 0.3648, 0.25, 0.567], ["O", "8d", 0.099, 0.0971, 0.1185], ["Cl", "8d", 0.2163, 0.5804, 0.2094]], "relaxed_in": "r²SCAN+rVV10", "starting_structure": "a measured one from the Crystallography Open Database"}, "ground_state": {"method": "r²SCAN+rVV10", "program": "our DFT code", "energy_above_hull_meV_per_atom": 367, "magnetic_order": "none"}, "notes_on_the_results": {"notes": ["Charges from +1 to −1 were calculated, in a supercell of 160 atoms whose images lie 10.8 Å apart. There, at one mean-value k-point, away from Γ, VASP relaxed twelve defect structures with PBEsol, and then, with r²SCAN+rVV10, the best at each charge that the defect held. A relaxation stops, often at its first step in the second functional, once it is predicted to gain under 4 meV more in the first or 8 meV in the second, and that gain is counted. One that runs out of steps may have up to 50 meV left. The size correction (after Kumagai and Oba) uses a static permittivity of 3.5 to 4.0 by axis. Of three sites it is on the one that is lowest at a charge of +1, by 0.33 and 1.05 eV in PBEsol. Its other charges were started only there, and on another site its levels may differ.", "The defect is neutral at every Fermi level, with no level found in the gap. No positive state was found to be stable in the gap. No negative state was found to be stable in the gap.", "Counting from the valence-band top, the study from r²SCAN+rVV10's energies, in the same gap, has no level in the gap.", "At a charge of 0, with one unpaired electron and 44% of the atoms' spin on one O and one C, it has 1 C at 1.35 Å, where O had 1 C at 1.23 Å.", "At a charge of −1 the extra electrons spread widely from each of the search's usual starting structures that settled in PBEsol, whose conduction band lies too low. So three distorted starting structures were relaxed again at a k-point where that band lies 0.14 eV higher. None gave a settled structure with those electrons localised in the gap. A DX centre isn't ruled out.", "In our runs such a defect very seldom keeps an odd electron at every Fermi level, so another stable charge and its level may well have been missed. Only the nearest neighbours are listed, so longer bonds may be left out.", "The study in r²SCAN has this doubt. The charge +1 would be stable if its energy weren't taken to move with the valence-band top from r²SCAN to HSE06. In our runs HSE06 gave about two thirds of such defects a positive charge, so any level near that band may be wrong, and +1 may be stable.", "The remaining notes are on the crystal's structure and ground state.", "Its volume ends 6% smaller than in the measured structure from which it began. The calculation leaves out thermal and zero-point expansion.", "In our tests on crystals of molecules, so narrow a gap in r²SCAN+rVV10 was typically 25 to 40% narrower than HSE06's, which may itself be too narrow."], "on_the_method": {"known_error": "Twenty donors' levels were 0.13 eV from measured ones on average, but the eight deeper than 0.1 eV were 0.3 off and the worst 1.2."}}, "run_times": {"this_property": ["Our DFT code, r²SCAN single point, 2 runs (80 atoms): 6 s (12 k-points) and 40 s (48 k-points) on 16 vCPUs.", "Our DFT code, r²SCAN single point with band energies, 4 runs (80 atoms): from 13 s (30 k-points, bands at 4 k-points) to 50 s (12 k-points, bands at 39 k-points) on 16 vCPUs, summing to 92 s.", "Our DFT code, HSE06 single point with band energies (80 atoms, 8 k-points, bands at 1 k-point): 2.1 min on 32 vCPUs (Intel Xeon).", "Our DFT code, r²SCAN DFPT Γ-point phonons, permittivity and Born charges with their ground state (80 atoms, 24 k-points, further k-points of its own for the field's response): 24 min on 16 vCPUs (Intel Xeon).", "pydefect, finite-size charge corrections, 11 runs: 2 to 3 s each on 4 vCPUs, summing to 27 s.", "Its runs, timed or not, include those on the perfect crystal, and the semilocal search for the defect's structures."]}}